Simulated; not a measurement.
{"formula": "Ba2Ta15O32", "space_group": "R-3", "property": "orbital make-up of the electronic states", "method": {"name": "r²SCAN, with Löwdin's projections of the states", "program": "our DFT code", "known_error": "In our tests on 61 crystals, our DFT code and VASP agreed within 0.05 eV on a centre and 1 point on a share nine times in ten, but another choice of orbitals often changes a share by 10 to 60% of itself, and typically moves a centre by 0.1 eV, or by 0.3 for an early metal's d and 0.7 for a metal's p."}, "notes": ["Our DFT code projects the states on free atoms' orbitals, made orthogonal by Löwdin's method, and our own script averages over energy, so counts and shares are approximate.", "A shell's centre is the mean energy of the middle 80% of its filled states, over all its element's atoms, and its marks are the means around their 10% and 90% points. Its count includes its share of the bonds, so a formally empty shell has one too.", "What a shell has below the lowest energy that is counted, as in the 2s bands of N, O and F, is left out, so its count can be short.", "Energies are from the Fermi level, and states are counted down to −12 eV, or −17 for Ba 5p. A shell may have gaps between its marks, so its centre is a mean and needn't be a level. Weight in a distant band can pull a mark far out, and the centre too.", "Densities of states are of both spins, and are converged to about 5%, except beside narrow peaks and in dips. Those at the Fermi level are averaged over about 0.1 eV, so beside a steep edge they take in its tail.", "The rest of the states lies in shells that aren't named, such as most elements' outer s, or in no orbital, as between the atoms. Most metals' empty p shells aren't projected on, so their neighbours' counts and shares take in part of that weight.", "The empty d shell of Ba is projected on for the shares, and not for the counts.", "The d shell of Ba is wide enough to take in part of the neighbours' states, so its weight at the Fermi level can be too high.", "These states are calculated without spin–orbit coupling, which would split Ba 5p and Ta 5d."], "structure": {"cell": {"a": 7.8, "c": 35.606}, "sites": [["Ba", "6c", 0, 0, 0.3603], ["Ta", "3a", 0, 0, 0], ["Ta", "6c", 0, 0, 0.1389], ["Ta", "18f", 0.0234, 0.2147, 0.5324], ["Ta", "18f", 0.0695, 0.4743, 0.401], ["O", "6c", 0, 0, 0.2377], ["O", "18f", 0.0105, 0.2147, 0.0317], ["O", "18f", 0.0298, 0.2353, 0.4314], ["O", "18f", 0.0589, 0.2338, 0.293], ["O", "18f", 0.0599, 0.2363, 0.8958], ["O", "18f", 0.0723, 0.2381, 0.1668]], "relaxed_in": "r²SCAN", "starting_structure": "a measured one from the Crystallography Open Database"}, "values": {"filled_shells": {"Ba 5p": {"electrons_per_atom": 5.9, "centre_eV": -14.44, "lower_mark_eV": -14.5, "upper_mark_eV": -14.1}, "Ta 5d": {"electrons_per_atom": 2.7, "centre_eV": -6.01, "lower_mark_eV": -8.9, "upper_mark_eV": -1.6}, "O 2p": {"electrons_per_atom": 4.9, "centre_eV": -6.37, "lower_mark_eV": -8.6, "upper_mark_eV": -4.6}}, "states_at_the_fermi_level_per_eV_per_atom": 0.2, "mean_states_per_eV_per_atom_in_ranges_from_the_fermi_level": {"−1.5 to 0 eV": null, "−0.3 to 0 eV": 0.068, "0 to 0.3 eV": 0.29, "0 to 1.5 eV": 0.49}, "shares_at_the_fermi_level_percent": {"Ta 5d": 81, "O 2p": 16, "the rest": 3}, "states_at_the_fermi_level_per_eV_per_atom_of_its_element": {"Ba 5d": 0.023, "Ta 5d": 0.54, "O 2p": 0.049}}, "ground_state": {"method": "r²SCAN", "program": "our DFT code", "energy_above_hull_meV_per_atom": 0, "magnetic_order": "none"}, "notes_on_the_results": {"notes": ["No mean is given from −1.5 to 0 eV, since so many states lie near the range's far end that the table's steps of 0.05 eV, with a slight error in the Fermi level, could change it by over a tenth.", "Within 1.5 eV of the Fermi level the density of states, per eV and atom and averaged over about 0.1 eV, is highest (0.83) at +1.15 eV. Unaveraged, it is under 0.002, as in a gap or a very light band, from about −1.48 to −0.08 eV.", "The remaining notes are on the crystal's structure and ground state.", "The ground state's Fermi level lies less than 0.1 eV above a gap of about 1.4 eV, with 1 electron between them for every 49 atoms."]}, "run_times": {"this_property": ["Our DFT code, r²SCAN single point with density of states, 2 runs (49 atoms, 6×6×6 k-mesh, 10×10×10 k-mesh for the density of states): 8.3 to 8.4 min each on 16 vCPUs (AMD EPYC).", "Of these, the runs added for the analysis of the shells used 2.2 vCPU-hours.", "Of these, the runs added for the analysis of the Fermi level used 2.2 vCPU-hours."]}}